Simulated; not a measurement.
{"series": "Binding of L, with a charge of 0, to give Ir(III) with 1 × L, at a net charge of +3", "what_changes": "the ligand L", "about": "These values are gathered from the members' own records, and the series may have further members that aren't given here. A pair of members is compared in the methods that have both. The methods disagree on it if two put it in opposite orders, each by more than any stated margin, and it's otherwise too close to tell if one is within that margin. Signs are counted likewise. A percentage is null where the mean size is within the margin. Agreement between methods doesn't show that they're right.", "quantities": [{"quantity": "log₁₀ K of binding, with 12 outer waters", "methods_and_checks": ["Single points in def2-TZVPD and SMD water, with any CCSD(T) in a local approximation (DLPNO) and near its basis limit, on B3LYP-D4's structures and vibrations of the lowest forms that a learned potential proposed, at 25 °C. Any CCSD(T) has ωB97M-V's outer waters. All methods share their arrangements, which scatter by about 6 kJ/mol a solute, so small differences between members may be chance. Against 553 binding constants that were measured, or follow from measured constants, ωB97M-V's values with 12 outer waters were 2.5 powers of ten off on average (50% of their mean size), with a mean error of +1.8. The other methods' average misses were: PBE0-D3(BJ) 3.3, r²SCAN-D4 2.9, CCSD(T) 2.5 (on 131). Between like-charged cases that differ only in the ion or the ligand, the 2741 changes were off by 67% of their measured mean size, and 92% of the 1754 of a power of ten or more had the right sign. Within one oxidation state, the 2708 changes were off by 67% of their measured mean size, and 92% of the 1736 of a power of ten or more had the right sign. The check of ωB97M-V, whose marks were 2 powers of ten, 50% and 85%, was missed."], "members": [{"member": "1,2,4-triazole, as C₂H₃N₃", "note": "[Ir(H₂O)₆]³⁺ + C₂H₃N₃ ⇌ [Ir(C₂H₃N₃)(H₂O)₅]³⁺ + H₂O.", "ωB97M-V": 11.2, "PBE0-D3(BJ)": 11.7, "r²SCAN-D4": 12.4, "CCSD(T)": 12.3}, {"member": "ammonia, as NH₃", "note": "[Ir(H₂O)₆]³⁺ + NH₃ ⇌ [Ir(NH₃)(H₂O)₅]³⁺ + H₂O.", "ωB97M-V": 12.0, "PBE0-D3(BJ)": 12.8, "r²SCAN-D4": 11.9, "CCSD(T)": 13.2}, {"member": "benzotriazole, as C₆H₅N₃", "note": "[Ir(H₂O)₆]³⁺ + C₆H₅N₃ ⇌ [Ir(C₆H₅N₃)(H₂O)₅]³⁺ + H₂O.", "ωB97M-V": 9.5, "PBE0-D3(BJ)": 10.1, "r²SCAN-D4": 10.4}, {"member": "ethanolamine, as C₂H₇NO", "note": "[Ir(H₂O)₆]³⁺ + C₂H₇NO ⇌ [Ir(C₂H₇NO)(H₂O)₄]³⁺ + 2 H₂O.", "ωB97M-V": 11.9, "PBE0-D3(BJ)": 12.4, "r²SCAN-D4": 11.4, "CCSD(T)": 14.2}, {"member": "ethylenediamine, as C₂H₈N₂", "note": "[Ir(H₂O)₆]³⁺ + C₂H₈N₂ ⇌ [Ir(C₂H₈N₂)(H₂O)₄]³⁺ + 2 H₂O. Its record lists a doubt.", "ωB97M-V": 27.5, "PBE0-D3(BJ)": 28.7, "r²SCAN-D4": 26.8, "CCSD(T)": 30.8}, {"member": "hydroxylamine, as NH₂OH", "note": "[Ir(H₂O)₆]³⁺ + NH₂OH ⇌ [Ir(NH₂OH)(H₂O)₅]³⁺ + H₂O.", "ωB97M-V": 11.0, "PBE0-D3(BJ)": 11.9, "r²SCAN-D4": 11.8, "CCSD(T)": 12.3}, {"member": "imidazole, as C₃H₄N₂", "note": "[Ir(H₂O)₆]³⁺ + C₃H₄N₂ ⇌ [Ir(C₃H₄N₂)(H₂O)₅]³⁺ + H₂O. Its record lists a doubt.", "ωB97M-V": 12.1, "PBE0-D3(BJ)": 12.7, "r²SCAN-D4": 12.4, "CCSD(T)": 13.4}, {"member": "pyrazole, as C₃H₄N₂", "note": "[Ir(H₂O)₆]³⁺ + C₃H₄N₂ ⇌ [Ir(C₃H₄N₂)(H₂O)₅]³⁺ + H₂O.", "ωB97M-V": 10.1, "PBE0-D3(BJ)": 10.7, "r²SCAN-D4": 10.8, "CCSD(T)": 11.1}], "agreement": {"margin": 0.5, "all methods": {"on_each_member's_sign": {"agree": 8, "disagree": 0}, "on_each_pair's_order": {"agree": 18, "disagree": 2, "too_close_to_tell": 8}}, "PBE0-D3(BJ) against ωB97M-V": {"on_each_member's_sign": {"agree": 8, "disagree": 0}, "on_each_pair's_order": {"agree": 23, "disagree": 0, "too_close_to_tell": 5}, "mean_difference": 0.712, "mean_absolute_difference_as_percent_of_the_mean_size": 5.4, "mean_absolute_difference_in_changes_between_members_as_percent_of_their_mean_size": 5.4}, "r²SCAN-D4 against ωB97M-V": {"on_each_member's_sign": {"agree": 8, "disagree": 0}, "on_each_pair's_order": {"agree": 18, "disagree": 1, "too_close_to_tell": 9}, "mean_difference": 0.325, "mean_absolute_difference_as_percent_of_the_mean_size": 4.9, "mean_absolute_difference_in_changes_between_members_as_percent_of_their_mean_size": 16.8}, "CCSD(T) against ωB97M-V": {"on_each_member's_sign": {"agree": 7, "disagree": 0}, "on_each_pair's_order": {"agree": 17, "disagree": 0, "too_close_to_tell": 4}, "mean_difference": 1.64, "mean_absolute_difference_as_percent_of_the_mean_size": 12.0, "mean_absolute_difference_in_changes_between_members_as_percent_of_their_mean_size": 17.0}}}, {"quantity": "log₁₀ K of binding, with no outer waters", "methods_and_checks": ["Single points in def2-TZVPD and SMD water, with any CCSD(T) in a local approximation (DLPNO) and near its basis limit, on B3LYP-D4's structures and vibrations of the lowest forms that a learned potential proposed, at 25 °C. Each species' form was chosen by ωB97M-V, allowing for outer waters, and so needn't be its lowest without them, or in another method. Against 553 binding constants that were measured, or follow from measured constants, ωB97M-V's values with no outer waters were 9.3 powers of ten off on average (185% of their mean size), with a mean error of +9.3. The other methods' average misses were: PBE0-D3(BJ) 10.0, r²SCAN-D4 10.1, LC-ωPBE-D3(BJ) 10.4, CCSD(T) 9.1 (on 188). Between like-charged cases that differ only in the ion or the ligand, the 2741 changes were off by 121% of their measured mean size, and 93% of the 1754 of a power of ten or more had the right sign. Within one oxidation state, the 2708 changes were off by 120% of their measured mean size, and 93% of the 1736 of a power of ten or more had the right sign. The check of ωB97M-V, whose marks were 2 powers of ten, 50% and 85%, was missed."], "members": [{"member": "1,2,4-triazole, as C₂H₃N₃", "note": "[Ir(H₂O)₆]³⁺ + C₂H₃N₃ ⇌ [Ir(C₂H₃N₃)(H₂O)₅]³⁺ + H₂O.", "ωB97M-V": 11.1, "PBE0-D3(BJ)": 12.8, "r²SCAN-D4": 12.5, "LC-ωPBE-D3(BJ)": 12.6, "CCSD(T)": 12.3}, {"member": "ammonia, as NH₃", "note": "[Ir(H₂O)₆]³⁺ + NH₃ ⇌ [Ir(NH₃)(H₂O)₅]³⁺ + H₂O.", "ωB97M-V": 15.1, "PBE0-D3(BJ)": 16.5, "r²SCAN-D4": 15.8, "LC-ωPBE-D3(BJ)": 16.2, "CCSD(T)": 16.3}, {"member": "benzotriazole, as C₆H₅N₃", "note": "[Ir(H₂O)₆]³⁺ + C₆H₅N₃ ⇌ [Ir(C₆H₅N₃)(H₂O)₅]³⁺ + H₂O.", "ωB97M-V": 9.4, "PBE0-D3(BJ)": 11.2, "r²SCAN-D4": 11.3, "LC-ωPBE-D3(BJ)": 11.1}, {"member": "ethanolamine, as C₂H₇NO", "note": "[Ir(H₂O)₆]³⁺ + C₂H₇NO ⇌ [Ir(C₂H₇NO)(H₂O)₄]³⁺ + 2 H₂O.", "ωB97M-V": 18.4, "PBE0-D3(BJ)": 19.5, "r²SCAN-D4": 19.0, "LC-ωPBE-D3(BJ)": 19.9, "CCSD(T)": 20.7}, {"member": "ethylenediamine, as C₂H₈N₂", "note": "[Ir(H₂O)₆]³⁺ + C₂H₈N₂ ⇌ [Ir(C₂H₈N₂)(H₂O)₄]³⁺ + 2 H₂O. Its record lists a doubt.", "ωB97M-V": 34.3, "PBE0-D3(BJ)": 36.7, "r²SCAN-D4": 35.6, "LC-ωPBE-D3(BJ)": 36.9, "CCSD(T)": 37.6}, {"member": "hydroxylamine, as NH₂OH", "note": "[Ir(H₂O)₆]³⁺ + NH₂OH ⇌ [Ir(NH₂OH)(H₂O)₅]³⁺ + H₂O.", "ωB97M-V": 12.2, "PBE0-D3(BJ)": 13.8, "r²SCAN-D4": 13.8, "LC-ωPBE-D3(BJ)": 13.0, "CCSD(T)": 13.6}, {"member": "imidazole, as C₃H₄N₂", "note": "[Ir(H₂O)₆]³⁺ + C₃H₄N₂ ⇌ [Ir(C₃H₄N₂)(H₂O)₅]³⁺ + H₂O. Its record lists a doubt.", "ωB97M-V": 14.7, "PBE0-D3(BJ)": 16.0, "r²SCAN-D4": 15.7, "LC-ωPBE-D3(BJ)": 16.3, "CCSD(T)": 16.0}, {"member": "pyrazole, as C₃H₄N₂", "note": "[Ir(H₂O)₆]³⁺ + C₃H₄N₂ ⇌ [Ir(C₃H₄N₂)(H₂O)₅]³⁺ + H₂O.", "ωB97M-V": 11.7, "PBE0-D3(BJ)": 13.1, "r²SCAN-D4": 12.8, "LC-ωPBE-D3(BJ)": 13.2, "CCSD(T)": 12.7}], "agreement": {"margin": 0.5, "all methods": {"on_each_member's_sign": {"agree": 8, "disagree": 0}, "on_each_pair's_order": {"agree": 24, "disagree": 0, "too_close_to_tell": 4}}, "PBE0-D3(BJ) against ωB97M-V": {"on_each_member's_sign": {"agree": 8, "disagree": 0}, "on_each_pair's_order": {"agree": 25, "disagree": 0, "too_close_to_tell": 3}, "mean_difference": 1.59, "mean_absolute_difference_as_percent_of_the_mean_size": 10.0, "mean_absolute_difference_in_changes_between_members_as_percent_of_their_mean_size": 5.7}, "r²SCAN-D4 against ωB97M-V": {"on_each_member's_sign": {"agree": 8, "disagree": 0}, "on_each_pair's_order": {"agree": 25, "disagree": 0, "too_close_to_tell": 3}, "mean_difference": 1.2, "mean_absolute_difference_as_percent_of_the_mean_size": 7.6, "mean_absolute_difference_in_changes_between_members_as_percent_of_their_mean_size": 6.7}, "LC-ωPBE-D3(BJ) against ωB97M-V": {"on_each_member's_sign": {"agree": 8, "disagree": 0}, "on_each_pair's_order": {"agree": 25, "disagree": 0, "too_close_to_tell": 3}, "mean_difference": 1.54, "mean_absolute_difference_as_percent_of_the_mean_size": 9.7, "mean_absolute_difference_in_changes_between_members_as_percent_of_their_mean_size": 7.1}, "CCSD(T) against ωB97M-V": {"on_each_member's_sign": {"agree": 7, "disagree": 0}, "on_each_pair's_order": {"agree": 18, "disagree": 0, "too_close_to_tell": 3}, "mean_difference": 1.67, "mean_absolute_difference_as_percent_of_the_mean_size": 10.0, "mean_absolute_difference_in_changes_between_members_as_percent_of_their_mean_size": 10.8}}}, {"quantity": "the product's shortest bond from the centre to that ligand, in Å", "methods_and_checks": ["B3LYP-D4 in C-PCM water, with no outer waters. Each species' form was chosen by ωB97M-V, allowing for outer waters, and so needn't be its lowest without them, or in another method."], "members": [{"member": "1,2,4-triazole, as C₂H₃N₃", "note": "In [Ir(C₂H₃N₃)(H₂O)₅]³⁺.", "B3LYP-D4": 2.009}, {"member": "ammonia, as NH₃", "note": "In [Ir(NH₃)(H₂O)₅]³⁺.", "B3LYP-D4": 2.052}, {"member": "benzotriazole, as C₆H₅N₃", "note": "In [Ir(C₆H₅N₃)(H₂O)₅]³⁺.", "B3LYP-D4": 2.008}, {"member": "ethanolamine, as C₂H₇NO", "note": "In [Ir(C₂H₇NO)(H₂O)₄]³⁺.", "B3LYP-D4": 2.05}, {"member": "ethylenediamine, as C₂H₈N₂", "note": "In [Ir(C₂H₈N₂)(H₂O)₄]³⁺.", "B3LYP-D4": 2.054}, {"member": "hydroxylamine, as NH₂OH", "note": "In [Ir(NH₂OH)(H₂O)₅]³⁺.", "B3LYP-D4": 2.04}, {"member": "imidazole, as C₃H₄N₂", "note": "In [Ir(C₃H₄N₂)(H₂O)₅]³⁺.", "B3LYP-D4": 2.016}, {"member": "pyrazole, as C₃H₄N₂", "note": "In [Ir(C₃H₄N₂)(H₂O)₅]³⁺.", "B3LYP-D4": 2.015}]}]}